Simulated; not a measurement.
{"material": "amorphous SiO₂/largely crystalline HfO₂ with an oxide layer of 75% Sc and 25% Ti", "family": "dipole layers between amorphous silica and largely crystalline hafnia", "design": {"dopant": "Ti", "codopant": "Sc", "share": 75}, "added_cations_1e14_per_cm2": {"Sc": 5.44, "Ti": 1.81}, "method": "Learned potentials made this structure. NEP89 quenched the two films, and PET-MAD relaxed them, and then, with every mass set to 25 u, melted the middle of the stack at 5000 K, held it at 3200 K for 4.5 ps, cooled it to 1400 K in 9 ps and then to 100 K, and relaxed it. r²SCAN at 500 eV (PAW, Γ point, dipole correction) then relaxed it for up to 12 steps, towards 0.12 eV/Å. Atoms tagged 0 stayed where the potentials put them, and those tagged 2 moved as one body. The undoped stacks' and crystalline oxides' values were calculated beforehand in the DFT code, with the same PAW files. A threshold shift is the vacuum step of a blank, which is the same stack with a layer of HfO₂, less this stack's.", "check_against_measurements": "This method missed its check: for six elements, differences between mean shifts were 0.32 V off, where 0.25 was allowed and predicting no change gives 0.44. That supports a large change's direction, and not its size. The other quantities are unchecked. Measured with Sc alone, in other stacks: −0.05 V for a whole film of its oxide, with fixed charge taken out (Adachi et al., ECS Transactions 11(4), 157, 2007). Measured with Ti alone, in other stacks: about +0.25 V for 1 nm of its oxide (Maeng et al., Applied Physics Letters 96, 082905, 2010).", "limits": "There is no silicon channel, gate metal or fixed charge, and the layer was put at the interface by hand. The potentials have no explicit long-range electrostatics. PET-MAD's energies favour large dipoles more than r²SCAN's do, so it probably exaggerates differences between layers. The slab's free faces can set its gap. The melt's height is fixed by an assumed volume for each oxide, which the added thickness mostly repeats.", "note": "This is one small glass. Its step scatters from glass to glass by 0.6 to 1.2 V, depending on the layer, so only the mean of many is a prediction. A state's shares are as the DFT code divides it among the atoms, and another division would give other shares.", "zero_of_the_shifts": "The blank only adds HfO₂ to HfO₂, which should shift nothing, yet its vacuum step lies 0.26 ± 0.05 V from that of the stack with no layer, for an unknown cause. So the zero of these shifts is unsure by about that much, and those from the blank were mostly more negative than the measured ones. This layer's mean shift is negative from the blank and positive from the stack with no layer, so the calculation doesn't show which way it moves a threshold.", "threshold_shift_of_all_cells_V": {"mean": -0.134, "standard_error": 0.06, "cells": 128, "mean_from_the_stack_with_no_layer": 0.131}, "r2SCAN": {"vacuum_step_hafnia_less_silica_eV": -0.114, "slab_gap_eV": 2.659, "highest_filled_state_shares": {"O": 0.95, "Si": 0.0, "Hf": 0.05, "Sc": 0.0, "Ti": 0.0}, "lowest_empty_state_shares": {"O": 0.2, "Si": 0.0, "Hf": 0.05, "Sc": 0.0, "Ti": 0.74}, "threshold_shift_V": -1.436, "largest_force_left_eV_per_angstrom": 0.111, "dopants": {"Sc": {"effective_coordination_number": 4.69, "oxygen_bond_angstrom": 2.075, "share_of_its_oxygens_on_Si": 0.33, "share_of_its_oxygens_on_Hf": 0.75}, "Ti": {"effective_coordination_number": 3.77, "oxygen_bond_angstrom": 1.847, "share_of_its_oxygens_on_Si": 0.12, "share_of_its_oxygens_on_Hf": 0.75}}, "Si_O_Si_bridges": 43, "oxygens_on_one_Si": 10, "O_O_bonds": 0}, "structure_from_the_learned_potentials": {"cell_angstrom": [10.5, 10.5, 29.0], "elements": "O O Si O O O O O O O Si O O O Si Si O O Si Si O O Si Si O O Si O Si Si O Si Si Si Si Si O Si Si O Si O Si O O O O O Si O O O O O O Si O O O O O O O Si O O Si O O O O O Hf O O Hf O O O O O Hf Hf Hf O Hf O O O O Hf O O O Hf O O Hf Hf O O O O O O O Hf O O O Hf Hf Hf O O O O O O O O Hf O O O Hf Hf Hf O Hf O Hf O O Hf O O O O Hf Hf Hf O O O O O O O O O O Sc O Ti O O O Sc Sc Sc Sc Sc Ti O", "tags": "010111010010110100001001011111000111000000000101000011110111110111111000211212212211112222212211112211211212211121122121221121121222211211221221111111111111111111111", "positions_angstrom": [[8.918, 8.432, 8.477], [3.535, 10.167, 12.63], [9.775, 1.052, 7.243], [7.396, 9.699, 10.067], [0.114, 5.302, 10.646], [5.439, 0.53, 11.176], [4.837, 8.443, 8.075], [0.739, 4.2, 15.336], [6.283, 1.078, 8.691], [0.777, 1.049, 6.656], [7.117, 4.608, 12.75], [5.702, 6.305, 5.647], [9.798, 8.581, 10.846], [5.053, 6.537, 10.071], [7.134, 6.383, 6.519], [2.533, 9.275, 13.573], [3.78, 4.45, 5.392], [2.109, 9.531, 5.531], [1.842, 8.138, 6.373], [5.511, 2.351, 8.045], [8.967, 9.828, 15.525], [2.535, 3.349, 7.346], [4.111, 5.93, 6.042], [9.408, 4.21, 10.484], [6.579, 3.515, 7.823], [3.252, 7.837, 13.719], [0.383, 1.541, 10.03], [3.422, 5.293, 14.224], [8.652, 9.008, 14.151], [8.426, 8.479, 9.985], [4.159, 5.885, 7.666], [8.142, 3.76, 7.545], [2.794, 3.078, 8.915], [10.458, 9.601, 11.879], [2.554, 6.389, 13.417], [1.629, 4.901, 11.16], [8.94, 2.442, 6.944], [2.239, 0.499, 6.229], [9.228, 8.556, 6.887], [8.087, 7.658, 6.117], [5.133, 6.892, 8.51], [8.111, 5.044, 6.52], [3.501, 2.99, 6.081], [4.367, 2.756, 9.114], [4.866, 2.257, 6.571], [0.502, 0.433, 11.19], [2.849, 6.98, 5.724], [8.348, 4.448, 11.693], [3.508, 9.333, 8.405], [3.264, 0.193, 7.511], [6.653, 6.576, 8.061], [2.259, 8.384, 7.942], [7.566, 7.261, 10.64], [2.478, 6.135, 11.797], [10.196, 2.815, 10.71], [4.458, 9.756, 11.352], [0.204, 7.961, 6.429], [2.418, 4.338, 9.862], [7.827, 1.549, 11.016], [6.216, 5.969, 12.426], [5.344, 8.441, 11.71], [1.145, 9.0, 12.757], [8.663, 4.085, 9.056], [6.776, 0.671, 10.213], [3.547, 9.597, 10.005], [10.192, 2.154, 13.601], [6.06, 7.069, 11.225], [1.853, 1.862, 9.449], [9.202, 9.963, 12.917], [9.102, 10.183, 6.634], [2.8, 1.732, 5.299], [9.939, 0.973, 8.863], [10.286, 8.047, 23.275], [5.116, 0.023, 20.071], [6.39, 3.172, 12.792], [6.785, 2.799, 23.277], [4.783, 2.887, 19.324], [1.538, 4.092, 23.649], [3.285, 1.324, 21.888], [10.093, 7.349, 19.171], [10.284, 9.298, 21.691], [3.286, 2.797, 23.275], [6.492, 10.001, 15.785], [0.021, 9.323, 19.616], [1.057, 6.422, 13.957], [8.666, 6.051, 18.483], [8.536, 1.653, 23.701], [3.285, 6.574, 21.889], [6.787, 6.574, 21.889], [8.534, 9.342, 23.649], [8.536, 5.461, 22.176], [6.952, 10.444, 17.72], [10.286, 6.576, 21.886], [1.534, 1.651, 23.7], [3.021, 1.176, 16.159], [0.126, 5.353, 17.561], [3.15, 0.069, 17.748], [0.511, 3.203, 17.18], [3.286, 8.048, 23.276], [5.035, 1.651, 23.701], [1.552, 0.02, 20.114], [5.615, 5.682, 16.115], [10.285, 1.325, 21.889], [3.485, 5.525, 17.705], [1.896, 8.277, 18.98], [5.036, 6.901, 23.701], [5.396, 6.499, 18.144], [6.785, 9.297, 21.693], [10.285, 4.048, 21.695], [4.787, 0.414, 15.38], [6.632, 9.321, 19.487], [10.39, 6.283, 15.511], [6.787, 8.046, 23.276], [1.8, 5.608, 19.903], [8.992, 2.866, 17.018], [5.031, 4.092, 23.65], [8.532, 4.093, 23.651], [10.247, 10.407, 17.967], [6.786, 1.324, 21.889], [8.42, 6.011, 16.364], [8.538, 6.901, 23.701], [5.035, 0.211, 22.176], [7.241, 7.44, 18.837], [1.388, 3.105, 18.931], [3.285, 4.048, 21.691], [3.163, 3.985, 19.252], [6.571, 3.689, 19.711], [1.534, 0.212, 22.174], [5.081, 5.445, 19.895], [5.035, 5.462, 22.177], [5.035, 9.342, 23.65], [8.534, 0.213, 22.176], [6.785, 4.046, 21.693], [4.796, 8.243, 18.964], [3.348, 9.676, 19.463], [1.534, 9.342, 23.647], [3.026, 3.074, 17.025], [6.895, 4.801, 18.026], [3.286, 9.296, 21.692], [10.286, 2.798, 23.277], [4.024, 4.436, 15.87], [1.535, 5.462, 22.177], [1.534, 6.901, 23.701], [5.588, 3.157, 15.584], [8.377, 5.063, 20.087], [0.638, 7.787, 16.516], [7.086, 1.017, 14.298], [6.115, 8.136, 16.409], [7.635, 4.903, 14.262], [1.544, 3.837, 12.403], [3.092, 2.431, 14.389], [0.986, 1.493, 16.14], [0.404, 9.834, 16.206], [7.78, 2.222, 19.467], [1.263, 6.624, 18.564], [9.123, 7.477, 14.301], [8.551, 10.098, 19.912], [2.14, 10.014, 14.953], [8.549, 1.101, 18.199], [8.352, 1.681, 12.909], [7.364, 4.078, 16.162], [6.974, 6.886, 15.077], [5.28, 1.964, 14.002], [1.214, 2.987, 13.965], [7.038, 8.801, 14.104]]}, "structure_after_r2SCAN": {"cell_angstrom": [10.5, 10.5, 29.0], "elements": "O O Si O O O O O O O Si O O O Si Si O O Si Si O O Si Si O O Si O Si Si O Si Si Si Si Si O Si Si O Si O Si O O O O O Si O O O O O O Si O O O O O O O Si O O Si O O O O O Hf O O Hf O O O O O Hf Hf Hf O Hf O O O O Hf O O O Hf O O Hf Hf O O O O O O O Hf O O O Hf Hf Hf O O O O O O O O Hf O O O Hf Hf Hf O Hf O Hf O O Hf O O O O Hf Hf Hf O O O O O O O O O O Sc O Ti O O O Sc Sc Sc Sc Sc Ti O", "tags": "010111010010110100001001011111000111000000000101000011110111110111111000211212212211112222212211112211211212211121122121221121121222211211221221111111111111111111111", "positions_angstrom": [[8.918, 8.432, 8.477], [3.45, 10.225, 12.584], [9.775, 1.052, 7.243], [7.395, 9.738, 10.065], [0.101, 5.37, 10.53], [5.412, 0.557, 11.161], [4.837, 8.443, 8.075], [0.646, 4.348, 15.244], [6.283, 1.078, 8.691], [0.777, 1.049, 6.656], [7.112, 4.691, 12.711], [5.702, 6.305, 5.647], [9.766, 8.624, 10.85], [5.035, 6.542, 10.067], [7.134, 6.383, 6.519], [2.438, 9.377, 13.556], [3.78, 4.45, 5.392], [2.109, 9.531, 5.531], [1.842, 8.138, 6.373], [5.511, 2.351, 8.045], [8.839, 9.928, 15.442], [2.535, 3.349, 7.346], [4.111, 5.93, 6.042], [9.414, 4.256, 10.466], [6.579, 3.515, 7.823], [3.126, 7.925, 13.712], [0.368, 1.576, 10.027], [3.275, 5.388, 14.109], [8.52, 9.126, 14.067], [8.406, 8.51, 9.981], [4.159, 5.885, 7.666], [8.142, 3.76, 7.545], [2.794, 3.078, 8.915], [10.379, 9.68, 11.878], [2.412, 6.501, 13.326], [1.609, 4.993, 11.083], [8.94, 2.442, 6.944], [2.239, 0.499, 6.229], [9.228, 8.556, 6.887], [8.087, 7.658, 6.117], [5.133, 6.892, 8.51], [8.111, 5.044, 6.52], [3.501, 2.99, 6.081], [4.367, 2.756, 9.114], [4.866, 2.257, 6.571], [0.485, 0.479, 11.186], [2.849, 6.98, 5.724], [8.359, 4.527, 11.671], [3.508, 9.333, 8.405], [3.264, 0.193, 7.511], [6.653, 6.576, 8.061], [2.259, 8.384, 7.942], [7.518, 7.307, 10.617], [2.409, 6.274, 11.695], [10.193, 2.861, 10.689], [4.408, 9.803, 11.344], [0.204, 7.961, 6.429], [2.427, 4.369, 9.825], [7.794, 1.622, 10.978], [6.2, 6.056, 12.435], [5.28, 8.479, 11.695], [1.032, 9.084, 12.792], [8.663, 4.085, 9.056], [6.757, 0.698, 10.219], [3.517, 9.623, 9.99], [10.122, 2.284, 13.528], [6.017, 7.126, 11.215], [1.846, 1.879, 9.45], [9.096, 10.095, 12.852], [9.102, 10.183, 6.634], [2.8, 1.732, 5.299], [9.939, 0.973, 8.863], [10.067, 8.261, 23.166], [4.905, 0.211, 19.957], [6.352, 3.278, 12.712], [6.566, 3.013, 23.169], [4.602, 3.091, 19.248], [1.319, 4.306, 23.54], [3.066, 1.538, 21.779], [9.9, 7.546, 19.025], [10.065, 9.512, 21.583], [3.067, 3.012, 23.167], [6.376, 10.143, 15.701], [-0.176, 9.501, 19.521], [0.898, 6.516, 13.816], [8.466, 6.263, 18.38], [8.317, 1.867, 23.593], [3.066, 6.789, 21.781], [6.568, 6.788, 21.78], [8.315, 9.556, 23.541], [8.317, 5.676, 22.068], [6.796, 10.616, 17.622], [10.068, 6.79, 21.777], [1.316, 1.865, 23.591], [2.91, 1.34, 16.088], [-0.043, 5.513, 17.441], [2.931, 0.22, 17.654], [0.368, 3.367, 17.082], [3.067, 8.262, 23.168], [4.816, 1.866, 23.592], [1.342, 0.207, 20.003], [5.453, 5.86, 15.977], [10.066, 1.539, 21.78], [3.314, 5.71, 17.571], [1.691, 8.464, 18.869], [4.817, 7.116, 23.593], [5.208, 6.708, 18.019], [6.566, 9.511, 21.584], [10.066, 4.263, 21.586], [4.682, 0.578, 15.31], [6.428, 9.517, 19.397], [10.233, 6.412, 15.391], [6.568, 8.261, 23.168], [1.608, 5.822, 19.787], [8.851, 3.014, 16.922], [4.812, 4.307, 23.541], [8.313, 4.308, 23.543], [10.069, 10.562, 17.853], [6.567, 1.539, 21.781], [8.252, 6.196, 16.273], [8.319, 7.115, 23.593], [4.816, 0.426, 22.068], [7.046, 7.64, 18.739], [1.234, 3.308, 18.826], [3.066, 4.262, 21.583], [3.002, 4.2, 19.178], [6.387, 3.9, 19.615], [1.315, 0.426, 22.065], [4.869, 5.658, 19.774], [4.816, 5.676, 22.068], [4.816, 9.556, 23.541], [8.315, 0.427, 22.068], [6.566, 4.261, 21.585], [4.605, 8.446, 18.825], [3.141, 9.847, 19.378], [1.315, 9.556, 23.539], [2.911, 3.226, 16.938], [6.709, 4.991, 17.916], [3.067, 9.51, 21.584], [10.067, 3.012, 23.169], [3.879, 4.598, 15.784], [1.316, 5.676, 22.068], [1.315, 7.116, 23.593], [5.467, 3.328, 15.51], [8.167, 5.284, 19.98], [0.502, 7.926, 16.351], [6.996, 1.18, 14.262], [5.992, 8.28, 16.294], [7.64, 4.971, 14.212], [1.487, 3.964, 12.338], [3.012, 2.566, 14.295], [0.873, 1.665, 16.022], [0.285, 9.998, 16.124], [7.579, 2.432, 19.359], [1.076, 6.809, 18.434], [8.978, 7.592, 14.173], [8.353, 10.308, 19.812], [2.065, 10.162, 14.907], [8.378, 1.27, 18.137], [8.279, 1.812, 12.882], [7.242, 4.216, 16.103], [6.817, 7.012, 14.96], [5.188, 2.109, 13.952], [1.148, 3.118, 13.91], [6.908, 8.955, 13.998]]}, "run_times": ["melt and quench of 2 cells with the learned potential PET-MAD, 64 runs (165 atoms): 2,443 to 5,454 s each on 4 vCPUs (AMD EPYC, Intel Xeon).", "r²SCAN relaxation, 128 runs (165 atoms): 82 to 1,142 s each on 16 vCPUs (AMD EPYC, Intel Xeon).", "HSE06 single point, 4 runs (165 atoms): 401 to 666 s each on 16 vCPUs (AMD EPYC)."]}